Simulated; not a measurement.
{"series": "Loss of I from YIZ2 as a radical, in the gas", "what_changes": "the ligand Z, which stays", "about": "These values are gathered from the members' own records, and the series may have further members that aren't given here. A pair of members is compared in the methods that have both. The methods disagree on it if two put it in opposite orders, each by more than any stated margin, and it's otherwise too close to tell if one is within that margin. Signs are counted likewise. A percentage is null where the mean size is within the margin. Agreement between methods doesn't show that they're right.", "quantities": [{"quantity": "the reaction's enthalpy at 298 K, in kJ/mol", "methods_and_checks": ["Single points, in Gaussian bases, on PBE0-D3(BJ) structures, with shared vibrational and spin–orbit terms. CCSD(T) is in a triple-zeta basis, with MP2's correction to quadruple zeta. A member may never have been made. The check that follows covers only the members that are marked as within it. On 30 measured transition metals' bond enthalpies (nearly all to F, Cl or methyl, and none of them to Zr or Hf), ωB97M-V is off by a mean of 18 kJ/mol (4.8%), and passes the marks that were set beforehand."], "members": [{"member": "YCp2I (Z = Cp)", "note": "The DFT code warned of YCp2 in CCSD(T) (large singles), so that method's value is less sure.", "ωB97M-V": 399.5, "PBE0-D3(BJ)": 398.3, "r²SCAN-D4": 395.8, "ωB97M(2)": 401.1, "CCSD(T)": 406.5}, {"member": "YCl2I (Z = Cl)", "ωB97M-V": 365.1, "PBE0-D3(BJ)": 367.1, "r²SCAN-D4": 369.7, "ωB97M(2)": 367.2, "CCSD(T)": 373.1}, {"member": "YI3 (Z = I)", "ωB97M-V": 364.4, "PBE0-D3(BJ)": 369.1, "r²SCAN-D4": 372.5, "ωB97M(2)": 369.0, "CCSD(T)": 374.5}], "agreement": {"margin": 4.0, "all methods": {"on_each_member's_sign": {"agree": 3, "disagree": 0}, "on_each_pair's_order": {"agree": 2, "disagree": 0, "too_close_to_tell": 1}}, "PBE0-D3(BJ) against ωB97M-V": {"on_each_member's_sign": {"agree": 3, "disagree": 0}, "on_each_pair's_order": {"agree": 2, "disagree": 0, "too_close_to_tell": 1}, "mean_difference": 1.83, "mean_absolute_difference_as_percent_of_the_mean_size": 0.7, "mean_absolute_difference_in_changes_between_members_as_percent_of_their_mean_size": 16.8}, "r²SCAN-D4 against ωB97M-V": {"on_each_member's_sign": {"agree": 3, "disagree": 0}, "on_each_pair's_order": {"agree": 2, "disagree": 0, "too_close_to_tell": 1}, "mean_difference": 3.0, "mean_absolute_difference_as_percent_of_the_mean_size": 1.5, "mean_absolute_difference_in_changes_between_members_as_percent_of_their_mean_size": 33.6}, "ωB97M(2) against ωB97M-V": {"on_each_member's_sign": {"agree": 3, "disagree": 0}, "on_each_pair's_order": {"agree": 2, "disagree": 0, "too_close_to_tell": 1}, "mean_difference": 2.77, "mean_absolute_difference_as_percent_of_the_mean_size": 0.7, "mean_absolute_difference_in_changes_between_members_as_percent_of_their_mean_size": 8.5}, "CCSD(T) against ωB97M-V": {"on_each_member's_sign": {"agree": 3, "disagree": 0}, "on_each_pair's_order": {"agree": 2, "disagree": 0, "too_close_to_tell": 1}, "mean_difference": 8.37, "mean_absolute_difference_as_percent_of_the_mean_size": 2.2, "mean_absolute_difference_in_changes_between_members_as_percent_of_their_mean_size": 8.8}}}, {"quantity": "the length of the bond that breaks, in Å", "methods_and_checks": ["Relaxed in PBE0-D3(BJ), in the DFT code. On 33 measured gas-phase bond lengths, PBE0-D3(BJ) is off by a mean of 0.009 Å (0.5%), and passes the marks that were set beforehand."], "members": [{"member": "YCp2I (Z = Cp)", "PBE0-D3(BJ)": 2.894}, {"member": "YCl2I (Z = Cl)", "PBE0-D3(BJ)": 2.813}, {"member": "YI3 (Z = I)", "PBE0-D3(BJ)": 2.796}]}]}